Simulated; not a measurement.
{"formula": "La4FeCl5", "space_group": "C2/m", "property": "magnetic ground state among collinear orders", "method": {"name": "r²SCAN+rVV10", "program": "dft", "known_error": "On oxides and halides that come out as metals without a U in our tests, it told rightly whether a magnet has a net moment or is an antiferromagnet in 25 of 44, and gave moments to 32 of 38 that have no magnetic order. Its competing phases and elements may have used any of our builds. Put on one zero, their energies agreed within 0.13 meV per atom in nine of ten, but about one magnetic run in fifty ended in another state."}, "notes": ["The moments are spins alone, and a site's is that within a sphere whose radius is about 0.4 of its atom's shortest bond.", "A label such as La1 counts that element's sites, in the structure's order.", "The polarisation is averaged over about 0.1 eV.", "Moments that are too large can reverse the polarisation's sign, as they do in iron.", "In our tests, without rVV10, r²SCAN made most magnetic metals' net moments too large, a few by over half. A weak moment can be several times too large, and even a large one may not be real.", "Without a U, r²SCAN+rVV10 can turn an insulating oxide or halide with moments into a metal.", "r²SCAN puts the magnetic metals Cr, Fe and Co too low in energy beside many of their compounds, so this crystal's energy above the hull may be too high."], "caution": "Some of these results are doubtful; see the notes after them.", "structure": {"cell": {"a": 17.123, "b": 4.165, "c": 8.933, "beta": 125.78}, "sites": [["La", "4i", 0.159, 0, 0.083], ["La", "4i", 0.4345, 0, 0.6739], ["Fe", "2a", 0, 0, 0], ["Cl", "2c", 0, 0, 0.5], ["Cl", "4i", 0.2401, 0, 0.63], ["Cl", "4i", 0.3579, 0, 0.1604]], "relaxed_in": "r²SCAN+rVV10", "starting_structure": "a calculated one from the Alexandria database"}, "values": {"magnetic_order": "ferromagnetic", "kind_of_order_is_decided_in_this_method": false, "net_moment_μB_per_formula_unit": 0.87, "magnetisation_T": 0.039, "site_moments_μB": {"La1": -0.03, "La2": -0.03, "Fe": 1.18}, "spin_polarisation_at_fermi_level_percent": 34, "list_of_orders": [{"order": "parallel spins", "energy_meV_per_magnetic_atom": 0}, {"order": "spins opposed in none of the Fe–Fe pairs at 4.16 Å, none at 8.25 Å and all at 8.81 Å", "energy_meV_per_magnetic_atom": 1.6}, {"order": "spins opposed in none of the Fe–Fe pairs at 4.16 Å, all at 8.25 Å and all at 8.81 Å", "energy_meV_per_magnetic_atom": 5.3}, {"order": "spins opposed in none of the Fe–Fe pairs at 4.16 Å, all at 8.25 Å and none at 8.81 Å", "energy_meV_per_magnetic_atom": 6.8}, {"order": "spins opposed in all of the Fe–Fe pairs at 4.16 Å, half at 8.25 Å and half at 8.81 Å", "energy_meV_per_magnetic_atom": 27}]}, "ground_state": {"method": "r²SCAN+rVV10", "program": "dft", "energy_above_hull_meV_per_atom": 48}, "notes_on_the_results": {"notes": ["By their coarse meshes of k-points, the list's energies can be several meV off.", "The crystal's relaxation moved far from the starting structure.", "The magnetic order is undecided, since the lowest states are too close to rank with confidence. One of them has opposed spins and no net moment, and the values are for another.", "This is the lowest state found from 15 collinear starts. The list's distances and energies, per Fe, are from rougher runs with fewer k-points, on the structure relaxed from parallel spins. With the full k-points, and relaxed only where that promised a gain, the best other state lies 1.2 meV per Fe higher. The list leaves out further states, from +17.0 up.", "It isn't a half-metal: the minority spin has a gap of 0.38 eV, but the Fermi level lies 0.27 eV above it."]}}